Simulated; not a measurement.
{"material": "amorphous SiO₂/largely crystalline HfO₂ with an oxide layer of 75% Dy and 25% Sc", "family": "dipole layers between amorphous silica and largely crystalline hafnia", "design": {"dopant": "Sc", "codopant": "Dy", "share": 75}, "added_cations_1e14_per_cm2": {"Dy": 5.44, "Sc": 1.81}, "method": "Learned potentials made this structure. NEP89 quenched the two films, and PET-MAD relaxed them, and then, with every mass set to 25 u, melted the middle of the stack at 5000 K, held it at 3200 K for 4.5 ps, cooled it to 1400 K in 9 ps and then to 100 K, and relaxed it. r²SCAN in our DFT code at 500 eV (PAW, Γ point, dipole correction) then relaxed it for up to 12 steps, towards 0.12 eV/Å. Atoms tagged 0 stayed where the potentials put them, and those tagged 2 moved as one body. The undoped stacks' and crystalline oxides' values were calculated beforehand in our DFT code, with the same PAW files. A threshold shift is the vacuum step of a blank, which is the same stack with a layer of HfO₂, less this stack's. The learned potential is poor for open 4f shells, so it melted Y in place of Dy, and only the DFT relaxation tells the two apart. There Dy is trivalent, with its 4f electrons held in the core, so their levels are left out of the gap.", "check_against_measurements": "This method missed its check: for six elements, differences between mean shifts were 0.32 V off, where 0.25 was allowed and predicting no change gives 0.44. That supports a large change's direction, and not its size. The other quantities are unchecked. Measured with Dy alone, in other stacks: about −0.25 V from a 1 nm cap, of which an unknown share reached the interface (Van Elshocht et al., Journal of Vacuum Science and Technology B 27, 209, 2009). Measured with Sc alone, in other stacks: −0.05 V for a whole film of its oxide, with fixed charge taken out (Adachi et al., ECS Transactions 11(4), 157, 2007).", "limits": "There is no silicon channel, gate metal or fixed charge, and the layer was put at the interface by hand. The potentials have no explicit long-range electrostatics. PET-MAD's energies favour large dipoles more than r²SCAN's do, so it probably exaggerates differences between layers. The slab's free faces can set its gap. The melt's height is fixed by an assumed volume for each oxide, which the added thickness mostly repeats.", "note": "This is one small glass. Its step scatters from glass to glass by 0.6 to 1.2 V, depending on the layer, so only the mean of many is a prediction. A state's shares are as our DFT code divides it among the atoms, and another division would give other shares.", "caution": "Some of these results are doubtful; see the notes after them.", "zero_of_the_shifts": "The blank only adds HfO₂ to HfO₂, which should shift nothing, yet its vacuum step lies 0.26 ± 0.05 V from that of the stack with no layer, for an unknown cause. So the zero of these shifts is unsure by about that much, and those from the blank were mostly more negative than the measured ones.", "threshold_shift_of_all_cells_V": {"mean": -0.432, "standard_error": 0.078, "cells": 127, "mean_from_the_stack_with_no_layer": -0.169}, "r2SCAN": {"vacuum_step_hafnia_less_silica_eV": -2.668, "slab_gap_eV": 3.247, "highest_filled_state_shares": {"O": 0.96, "Si": 0.02, "Hf": 0.0, "Dy": 0.01, "Sc": 0.0}, "lowest_empty_state_shares": {"O": 0.4, "Si": 0.0, "Hf": 0.59, "Dy": 0.01, "Sc": 0.0}, "threshold_shift_V": 1.143, "largest_force_left_eV_per_angstrom": 0.062, "dopants": {"Dy": {"effective_coordination_number": 5.29, "oxygen_bond_angstrom": 2.235, "share_of_its_oxygens_on_Si": 0.33, "share_of_its_oxygens_on_Hf": 0.74}, "Sc": {"effective_coordination_number": 4.04, "oxygen_bond_angstrom": 2.055, "share_of_its_oxygens_on_Si": 0.3, "share_of_its_oxygens_on_Hf": 0.7}}, "Si_O_Si_bridges": 40, "oxygens_on_one_Si": 16, "O_O_bonds": 0}, "structure_from_the_learned_potentials": {"cell_angstrom": [10.5, 10.5, 29.0], "elements": "O Si Si O O O Si O O O O Si O Si Si O Si Si O O O Si Si O O O O O O O O O Si O O O Si Si O O O Si O O O O Si O Si O Si O O O O Si O O Si Si O O Si Si O O Si O Si O O O Hf O O Hf O O Hf O O O Hf Hf Hf O O Hf O O Hf O O Hf O O O Hf O O O O O O Hf Hf O O O O O O O O O O O Hf Hf O O O O O O Hf Hf O O Hf O O Hf Hf Hf O O O O Hf O Hf Hf Hf O O Dy O Sc Dy O Dy Dy O O Dy O Dy O O O O Sc O", "tags": "11011110011110101111101110110111100101000000001100000110011111001001000012212211222112212211122211111112211121121222122111212212221122222111122111111111111111111111", "positions_angstrom": [[1.713, 2.586, 9.44], [1.829, 8.084, 9.374], [0.545, 3.571, 8.821], [8.6, 1.014, 13.022], [0.404, 2.117, 12.552], [10.154, 4.24, 9.994], [3.61, 5.129, 12.042], [4.433, 6.752, 5.234], [5.133, 9.379, 5.73], [7.883, 9.549, 10.136], [4.884, 5.52, 9.46], [8.72, 4.926, 10.405], [6.945, 9.511, 12.691], [8.955, 9.348, 6.87], [3.499, 9.786, 14.081], [5.259, 4.156, 5.29], [0.221, 8.304, 11.96], [6.577, 9.499, 11.13], [3.689, 6.72, 11.726], [4.469, 2.196, 9.446], [8.679, 4.984, 11.999], [8.358, 6.497, 8.124], [4.008, 8.258, 11.341], [5.015, 4.524, 12.616], [3.117, 4.216, 10.8], [4.256, 7.725, 7.671], [8.802, 6.403, 9.675], [9.33, 7.627, 12.502], [6.817, 6.023, 8.048], [3.037, 8.516, 15.053], [1.327, 7.761, 12.995], [10.455, 9.915, 12.287], [5.691, 1.103, 9.258], [9.848, 2.943, 7.847], [9.446, 10.3, 8.084], [3.767, 9.235, 12.594], [4.066, 5.213, 5.668], [3.117, 2.639, 10.328], [5.896, 3.523, 7.7], [5.955, 1.586, 5.775], [10.474, 4.151, 5.557], [6.244, 3.152, 6.154], [1.408, 8.662, 7.908], [2.59, 8.597, 5.667], [10.284, 9.016, 5.945], [8.441, 7.936, 7.444], [5.031, 6.092, 16.726], [9.561, 1.08, 10.442], [6.064, 0.06, 6.388], [7.864, 3.404, 5.968], [1.165, 8.214, 6.374], [2.559, 4.74, 5.22], [1.379, 4.453, 7.724], [7.325, 1.388, 9.042], [3.158, 1.792, 11.684], [1.242, 4.994, 6.172], [0.971, 6.608, 6.203], [2.43, 6.583, 9.147], [9.889, 1.022, 12.045], [8.569, 0.357, 9.385], [5.69, 0.321, 10.697], [7.305, 4.256, 9.832], [9.262, 3.897, 6.632], [3.867, 6.323, 8.461], [3.041, 8.835, 10.154], [5.434, 0.229, 7.888], [4.122, 8.143, 6.073], [0.566, 8.087, 10.395], [6.134, 4.733, 8.762], [9.126, 5.378, 7.274], [7.634, 10.082, 6.231], [3.843, 5.244, 7.267], [5.618, 7.375, 19.448], [5.515, 7.662, 21.963], [5.514, 10.385, 21.77], [1.789, 9.614, 16.274], [9.014, 7.661, 21.962], [7.266, 5.176, 23.724], [9.128, 5.378, 19.521], [7.47, 6.524, 20.141], [9.017, 10.385, 21.77], [0.264, 2.735, 23.774], [9.014, 3.883, 23.351], [9.066, 2.041, 19.44], [9.842, 7.002, 16.541], [3.764, 5.176, 23.724], [9.012, 2.411, 21.962], [5.39, 4.314, 14.533], [3.764, 7.984, 23.776], [7.264, 2.734, 23.78], [2.484, 7.384, 18.672], [10.295, 3.76, 19.804], [0.1, 5.822, 14.827], [9.016, 9.132, 23.353], [0.265, 7.984, 23.776], [0.265, 10.426, 23.727], [9.011, 0.015, 19.038], [2.064, 0.613, 19.263], [7.582, 3.907, 19.201], [4.87, 6.195, 15.123], [5.609, 2.035, 18.242], [3.629, 6.536, 17.358], [1.553, 9.256, 18.586], [0.263, 5.176, 23.724], [2.015, 3.882, 23.351], [8.914, 5.933, 13.726], [3.791, 1.135, 20.157], [6.436, 2.698, 15.193], [7.264, 10.425, 23.727], [3.802, 6.669, 20.152], [8.624, 7.514, 15.082], [9.016, 5.136, 21.767], [6.906, 8.941, 19.803], [2.015, 10.384, 21.77], [5.515, 5.136, 21.768], [5.515, 2.411, 21.964], [6.16, 6.83, 17.627], [5.515, 3.882, 23.351], [7.264, 6.547, 22.251], [10.26, 7.001, 20.047], [3.704, 3.229, 15.055], [4.336, 8.823, 18.88], [2.015, 2.41, 21.962], [7.161, 1.551, 20.217], [3.765, 2.735, 23.777], [3.764, 1.296, 22.252], [8.881, 8.683, 19.804], [7.265, 7.984, 23.778], [2.014, 5.136, 21.768], [2.015, 9.132, 23.352], [9.13, 5.395, 17.503], [1.984, 2.55, 18.484], [0.264, 6.546, 22.25], [5.515, 9.132, 23.353], [0.263, 1.296, 22.251], [2.014, 7.662, 21.96], [3.764, 10.426, 23.728], [5.391, 4.48, 16.906], [2.198, 0.259, 14.439], [1.953, 4.059, 19.781], [3.993, 3.936, 19.524], [7.264, 1.296, 22.253], [3.764, 6.547, 22.25], [5.787, 3.214, 19.827], [1.277, 7.573, 16.661], [8.891, 2.051, 17.467], [5.533, 0.061, 19.352], [9.01, 8.296, 17.863], [2.013, 6.633, 14.39], [6.552, 0.926, 13.994], [10.386, 9.888, 15.817], [8.845, 9.387, 13.924], [3.81, 2.625, 17.112], [7.509, 4.976, 14.78], [0.361, 1.254, 20.165], [7.596, 3.754, 16.738], [7.641, 10.368, 15.542], [2.265, 2.378, 13.462], [5.554, 8.267, 10.835], [1.559, 5.61, 18.773], [4.734, 0.12, 14.61], [2.851, 0.53, 17.301], [8.896, 10.453, 16.985], [2.515, 4.998, 13.265]]}, "structure_after_r2SCAN": {"cell_angstrom": [10.5, 10.5, 29.0], "elements": "O Si Si O O O Si O O O O Si O Si Si O Si Si O O O Si Si O O O O O O O O O Si O O O Si Si O O O Si O O O O Si O Si O Si O O O O Si O O Si Si O O Si Si O O Si O Si O O O Hf O O Hf O O Hf O O O Hf Hf Hf O O Hf O O Hf O O Hf O O O Hf O O O O O O Hf Hf O O O O O O O O O O O Hf Hf O O O O O O Hf Hf O O Hf O O Hf Hf Hf O O O O Hf O Hf Hf Hf O O Dy O Sc Dy O Dy Dy O O Dy O Dy O O O O Sc O", "tags": "11011110011110101111101110110111100101000000001100000110011111001001000012212211222112212211122211111112211121121222122111212212221122222111122111111111111111111111", "positions_angstrom": [[1.684, 2.527, 9.388], [1.821, 8.097, 9.358], [0.545, 3.571, 8.821], [8.491, 1.057, 12.836], [0.309, 2.182, 12.488], [10.17, 4.242, 10.002], [3.472, 5.185, 11.901], [4.433, 6.752, 5.234], [5.133, 9.379, 5.73], [7.862, 9.593, 10.101], [4.881, 5.516, 9.465], [8.723, 4.913, 10.38], [6.84, 9.499, 12.624], [8.955, 9.348, 6.87], [3.436, 9.879, 13.992], [5.259, 4.156, 5.29], [0.179, 8.36, 11.916], [6.535, 9.52, 11.05], [3.617, 6.778, 11.642], [4.464, 2.235, 9.406], [8.671, 4.962, 11.977], [8.358, 6.497, 8.124], [3.978, 8.308, 11.274], [4.877, 4.544, 12.441], [2.988, 4.235, 10.685], [4.256, 7.725, 7.671], [8.801, 6.399, 9.676], [9.282, 7.674, 12.424], [6.817, 6.023, 8.048], [2.984, 8.665, 15.02], [1.271, 7.869, 12.993], [10.384, 9.97, 12.206], [5.682, 1.142, 9.222], [9.848, 2.943, 7.847], [9.446, 10.3, 8.084], [3.775, 9.259, 12.55], [4.066, 5.213, 5.668], [3.085, 2.645, 10.248], [5.896, 3.523, 7.7], [5.955, 1.586, 5.775], [10.474, 4.151, 5.557], [6.244, 3.152, 6.154], [1.408, 8.662, 7.908], [2.59, 8.597, 5.667], [10.284, 9.016, 5.945], [8.441, 7.936, 7.444], [4.748, 6.214, 16.502], [9.565, 1.142, 10.345], [6.064, 0.06, 6.388], [7.864, 3.404, 5.968], [1.165, 8.214, 6.374], [2.559, 4.74, 5.22], [1.379, 4.453, 7.724], [7.311, 1.424, 9.006], [3.152, 1.812, 11.613], [1.242, 4.994, 6.172], [0.971, 6.608, 6.203], [2.438, 6.599, 9.156], [9.833, 1.071, 11.945], [8.552, 0.392, 9.335], [5.681, 0.381, 10.681], [7.306, 4.245, 9.827], [9.262, 3.897, 6.632], [3.867, 6.323, 8.461], [3.004, 8.908, 10.117], [5.434, 0.229, 7.888], [4.122, 8.143, 6.073], [0.556, 8.088, 10.374], [6.134, 4.733, 8.762], [9.126, 5.378, 7.274], [7.634, 10.082, 6.231], [3.843, 5.244, 7.267], [5.198, 7.46, 19.16], [5.074, 7.777, 21.715], [5.073, 10.501, 21.522], [1.586, 9.793, 16.056], [8.574, 7.777, 21.714], [6.826, 5.291, 23.476], [8.724, 5.484, 19.302], [7.039, 6.628, 19.887], [8.576, 10.5, 21.522], [-0.177, 2.85, 23.526], [8.574, 3.998, 23.103], [8.647, 2.156, 19.219], [9.699, 7.06, 16.408], [3.323, 5.292, 23.477], [8.572, 2.526, 21.714], [5.197, 4.412, 14.355], [3.323, 8.1, 23.529], [6.824, 2.849, 23.532], [2.134, 7.548, 18.4], [9.924, 3.9, 19.626], [-0.024, 5.875, 14.766], [8.575, 9.247, 23.105], [-0.175, 8.099, 23.528], [-0.175, 10.542, 23.479], [8.489, 0.138, 18.83], [1.652, 0.787, 19.034], [7.23, 3.983, 18.978], [4.448, 6.278, 14.913], [5.238, 2.165, 17.989], [3.367, 6.508, 17.256], [1.198, 9.431, 18.354], [-0.177, 5.292, 23.477], [1.575, 3.997, 23.103], [8.817, 6.015, 13.628], [3.392, 1.268, 19.911], [6.306, 2.829, 14.891], [6.824, 10.54, 23.479], [3.374, 6.778, 19.929], [8.521, 7.61, 14.981], [8.576, 5.251, 21.519], [6.456, 9.034, 19.534], [1.575, 10.5, 21.522], [5.075, 5.251, 21.52], [5.075, 2.526, 21.716], [5.842, 7.074, 17.331], [5.075, 3.998, 23.104], [6.824, 6.662, 22.003], [9.863, 7.087, 19.861], [3.519, 3.355, 14.936], [3.907, 8.906, 18.6], [1.575, 2.526, 21.714], [6.707, 1.663, 19.981], [3.324, 2.85, 23.529], [3.324, 1.411, 22.005], [8.438, 8.797, 19.569], [6.825, 8.099, 23.53], [1.573, 5.251, 21.52], [1.574, 9.247, 23.104], [8.817, 5.495, 17.304], [1.519, 2.717, 18.272], [-0.177, 6.661, 22.002], [5.075, 9.248, 23.105], [-0.177, 1.411, 22.004], [1.574, 7.778, 21.712], [3.324, 10.541, 23.48], [5.224, 4.635, 16.699], [2.079, 0.323, 14.249], [1.528, 4.268, 19.508], [3.597, 4.043, 19.19], [6.823, 1.412, 22.005], [3.324, 6.662, 22.002], [5.399, 3.326, 19.569], [1.126, 7.733, 16.45], [8.631, 2.17, 17.261], [5.108, 0.173, 19.048], [8.789, 8.407, 17.677], [2.001, 6.702, 14.336], [6.407, 1.046, 13.7], [10.186, 10.07, 15.63], [8.716, 9.466, 13.787], [3.426, 2.84, 16.996], [7.28, 5.176, 14.623], [-0.087, 1.345, 19.924], [7.379, 3.87, 16.487], [7.449, 10.512, 15.306], [2.19, 2.449, 13.331], [5.511, 8.299, 10.731], [1.116, 5.785, 18.452], [4.604, 0.317, 14.488], [2.56, 0.736, 17.131], [8.643, 10.565, 16.776], [2.387, 5.076, 13.128]]}, "notes_on_the_results": {"known_limit": "Where our DFT code holds a lanthanide's 4f shell in the core, it uses pslibrary's PAW files with an added f projector. That projector was set by agreement with VASP, so a repeat in VASP isn't wholly independent. "}, "run_times": ["melt and quench of 2 cells with the learned potential PET-MAD, 64 runs (164 atoms): 2,870 to 5,125 s each on 4 vCPUs (AMD EPYC).", "r²SCAN relaxation in our DFT code, 128 runs (164 atoms): 122 to 1,159 s each on 16 vCPUs (AMD EPYC, Intel Xeon).", "HSE06 single point in our DFT code, 4 runs (164 atoms): 461 to 818 s each on 16 vCPUs (AMD EPYC, Intel Xeon)."]}